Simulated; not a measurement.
{"formula": "SrCe(PO4)2", "space_group": "C2/m", "property": "band gap", "method": {"name": "HSE06, without phonons or spin–orbit coupling, but for the values that name the coupling", "program": "dft", "known_error": "In our three tests on gaps that end in an empty f level, HSE06 without spin–orbit coupling lay 0 to 1.1 eV above the measured optical gap."}, "notes": ["Coordinates of k are in the reciprocal axes of the conventional cell."], "caution": "The crystal's structure or ground state is in some doubt; see the notes after the results.", "values": {"band_gap_eV": 3.1, "gap_type": "direct", "valence_top_at": "zone-boundary point k = (0, 0, 0.5)", "conduction_bottom_at": "zone-boundary point k = (0, 0, 0.5)", "least_direct_gap_eV": 3.1, "band_gap_with_spin_orbit_eV": 3.02}, "structure": {"cell": {"a": 8.17, "b": 5.416, "c": 7.923, "beta": 91.92}, "sites": [["Sr", "2a", 0, 0, 0], ["Ce", "2c", 0, 0, 0.5], ["P", "4i", 0.3762, 0, 0.7397], ["O", "4i", 0.2618, 0, 0.5792], ["O", "4i", 0.2933, 0, 0.9061], ["O", "8j", 0.016, 0.2649, 0.2755]], "relaxed_in": "r²SCAN", "starting_structure": "a calculated one, made by putting other elements into a structure from the Materials Project or the Crystallography Open Database and relaxing it with the learned potential PET-OMat"}, "ground_state": {"method": "r²SCAN", "program": "dft", "energy_above_hull_meV_per_atom": 54, "band_gap_eV": 1.6, "magnetic_order": "none"}, "notes_on_the_results": {"notes": ["The gap with spin–orbit coupling is HSE06's, less the 0.08 eV that the coupling takes from the gap in r²SCAN on this structure.", "The remaining notes are on the crystal's structure and ground state.", "The crystal lies 54 meV per atom above another structure of this formula, one built by analogy with a form of SrNpP₂O₈, in space group Cmce."]}, "run_times": {"this_property": ["HSE06 single point with band energies (12 atoms, 63 k-points, bands at 5 k-points): 68 s on 16 vCPUs (Intel Xeon).", "r²SCAN+SOC single point with band energies (12 atoms, 48 k-points, with a search for the band edges over many further k-points): 17 s on 16 vCPUs (Intel Xeon).", "Together these used 23 vCPU-minutes.", "Of these, the runs added for a study of the band edges with spin–orbit coupling (methods run: r²SCAN+SOC) used 4.5 vCPU-minutes.", "A calculation may also rest on runs that weren't added for it."]}}